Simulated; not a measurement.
{"formula": "LiCdGaF6", "space_group": "P-31c", "property": "band gap under pressure", "method": {"name": "r²SCAN, from cells of slightly less and more volume with the shape and atoms relaxed, at 0 K", "program": "dft", "known_error": "In our tests of r²SCAN on nine mostly stiff crystals without moments, the gap's dE/d ln V was on average 1.0 eV from the measured one and its dE/dP 7 meV per GPa, though a soft crystal's error per GPa can be many times that."}, "notes": ["The remaining notes are on the crystal's structure and ground state.", "The gap of a halide in r²SCAN is typically 25 to 35% too narrow, by our tests."], "structure": {"cell": {"a": 5.065, "c": 9.536}, "sites": [["Li", "2c", "1/3", "2/3", 0.25], ["Cd", "2b", 0, 0, 0], ["Ga", "2d", "2/3", "1/3", 0.25], ["F", "12i", 0.0158, 0.3653, 0.639]], "relaxed_in": "r²SCAN", "starting_structure": "a calculated one from the Alexandria database"}, "values": {"gap_slope_with_pressure_meV_per_GPa": 32.9, "gap_slope_with_log_volume_eV": -2.63, "least_direct_gap_slope_with_log_volume_eV": -2.57, "hydrostatic_bulk_modulus_GPa": 80.1}, "ground_state": {"method": "r²SCAN", "program": "dft", "energy_above_hull_meV_per_atom": 0, "band_gap_eV": 5.42, "magnetic_order": "none"}, "notes_on_the_results": {"notes": ["With 2% less and more volume (steps of 0.02 in ln V), and the shape and atoms relaxed, the pressure changes by +1.67 and −1.53 GPa, which is a bulk modulus of 80.1 GPa. Each 1% of volume changes a by 0.32% and c by 0.37%.", "The r²SCAN gap changes by +51 meV when squeezed and by −54 meV when stretched, so dE/d ln V is −2.63 eV and dE/dP is 32.9 meV per GPa.", "The least direct gap changes by +50 meV when squeezed and by −52 meV when stretched, so its dE/d ln V is −2.57 eV and its dE/dP is 32.1 meV per GPa."]}, "run_times": {"this_property": ["r²SCAN relaxation in a fixed cell, 7 runs (18 atoms, 256 k-points): from 4 s (1 step) to 19 s (4 steps) on 16 vCPUs, summing to 75 s.", "r²SCAN single point with band energies, 3 runs (18 atoms, 48 k-points, bands at 30 k-points): 5 to 6 s each on 4 vCPUs (AMD EPYC), summing to 16 s.", "Together these used 21 vCPU-minutes."]}}